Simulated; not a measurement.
{"formula": "Tl2CrCl6", "space_group": "Fm-3m", "property": "magnetocrystalline anisotropy and orbital moments", "method": {"name": "r²SCAN with spin–orbit coupling, by second variation with a local stand-in for r²SCAN's exchange–correlation kernel in the spins' response", "program": "dft", "known_error": "On 20 ferromagnetic metals in our tests, given their measured structures and orders, it had the measured easy direction for 15 and the anisotropy constant within a factor of two for 10, but another order can reverse its sign."}, "notes": ["The finest k-mesh has 216 points, with 123 empty bands and a smearing of 0.1 eV.", "By its cubic symmetry the crystal has no anisotropy of second order.", "The remaining notes are on the crystal's structure and ground state.", "r²SCAN+U+rVV10 can choose the wrong magnetic order, or give one to a crystal that really has none."], "caution": "The crystal's structure or ground state is in some doubt; see the notes after the results.", "structure": {"cell": {"a": 9.503}, "sites": [["Tl", "8c", 0.25, 0.25, 0.25], ["Cr", "4a", 0, 0, 0], ["Cl", "24e", 0.2425, 0, 0]], "relaxed_in": "r²SCAN+U+rVV10 (U = 1 eV on Cr)", "starting_structure": "a calculated one from the Alexandria database"}, "values": {"anisotropy_constant_MJ_per_m3": null}, "ground_state": {"method": "r²SCAN+U+rVV10", "program": "dft", "energy_above_hull_meV_per_atom": 81, "magnetic_order": "ferromagnetic"}, "notes_on_the_results": {"notes": ["None of the figures below is given as a value, since it is an oxide or a halide that comes out as a metal, which is often false and then spoils the anisotropy.", "Spin–orbit coupling is added to the collinear state by second variation. In r²SCAN the spin moments within atomic spheres are Tl −0.07, Cr 2.30, Cl −0.06 μB. This calculation leaves out the U, so its moments and gap differ from the ground state's. The net spin moment gives μ₀M = 0.11 T.", "Orbital moments within atomic spheres, in second variation, with the spins along a, and positive where parallel to the atom's spin: Cr −0.044; Cl 0.004 μB.", "The remaining notes are on the crystal's structure and ground state.", "The Cr ions lie on a symmetry axis and, by a rough count from the net moment, may have their d level partly filled. Uniform strains that split it led to no clearly lower state, but no run started from a Jahn–Teller distortion that alternates from ion to ion. So r²SCAN+U+rVV10 could have missed a gap that needs such a distortion, or an order of the orbitals or charges.", "The crystal comes out as a metal with its U, which suits insulators: a U favours moments, and an order of charges or orbitals that would open a gap can be missed."]}, "run_times": {"this_property": ["r²SCAN single point with force-theorem magnetic anisotropy (9 atoms, 6×6×6 k-mesh, spin-polarised): 72 s on 4 vCPUs (Intel Xeon)."]}}